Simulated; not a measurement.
{"formula": "MgAl2SiN4", "space_group": "I-42m", "property": "Seebeck coefficient against doping and temperature", "of": {"carriers": "holes"}, "method": {"name": "Boltzmann equation at a constant relaxation time, on HSE06's bands with spin–orbit coupling, as our own script fitted them to its levels and r²SCAN's", "program": "The DFT code and BoltzTraP2 26.3.1", "known_error": "In our only tests with gaps over 1 eV in r²SCAN, on three oxides and TiCoSb, whose gaps reach 2.2 eV, it fell short of all 14 measured coefficients, typically by a third."}, "notes": ["BoltzTraP2 interpolated the bands from 216 k-points that symmetry leaves distinct, and misses further points near the edges by about 1 meV.", "Each mass is that of one parabolic band with as many holes and the same conductivity or Seebeck coefficient.", "The values without an axis are for grains of all orientations side by side.", "While one sign of carrier conducts, the coefficient depends on how the relaxation time changes with energy, and not on its length. The second set of values has scattering in proportion to the density of states, which in doped crystals missed measurements by more, nearly always falling short, and sometimes had the wrong sign.", "Doping only moves the Fermi level in the static crystal's bands, which is crude at 10²¹ per cm³. Phonon drag and polarons are left out, and whether the crystal can be so doped or so heated isn't calculated.", "The remaining notes are on the crystal's structure and ground state.", "The gap in r²SCAN is typically 20 to 30% too narrow, by our tests."], "caution": "Some of these results are doubtful; see the notes after them.", "structure": {"cell": {"a": 4.466, "c": 8.417}, "sites": [["Mg", "2a", 0, 0, 0], ["Al", "4d", 0, 0.5, 0.25], ["Si", "2b", 0, 0, 0.5], ["N", "8i", 0.2211, 0.2211, 0.3737]], "relaxed_in": "r²SCAN", "starting_structure": "a calculated one from the Alexandria database"}, "values": {"net_doping_per_cm3": [1e+18, 1e+19, 1e+20, 1e+21], "seebeck_coefficient_microvolt_per_K": {"300 K": [761, 563, 366, 177], "600 K": [832, 633, 435, 238], "900 K": [870, 672, 474, 276]}, "seebeck_coefficient_with_scattering_by_density_of_states_microvolt_per_K": {"300 K": [700, 502, 307, 134], "600 K": [794, 596, 398, 206], "900 K": [849, 651, 453, 258]}, "seebeck_coefficient_by_axis_microvolt_per_K": {"a": {"300 K": [763, 564, 367, 178], "600 K": [839, 640, 442, 247], "900 K": [882, 683, 485, 288]}, "c": {"300 K": [760, 561, 364, 175], "600 K": [821, 623, 424, 226], "900 K": [852, 654, 456, 257]}}, "conductivity_over_relaxation_time_1e18_per_ohm_m_s": {"300 K": [0.012, 0.12, 1.2, 11], "600 K": [0.0093, 0.093, 0.93, 8.9], "900 K": [0.0076, 0.076, 0.75, 7.3]}, "conductivity_over_relaxation_time_by_axis_1e18_per_ohm_m_s": {"a": {"300 K": [0.01, 0.1, 1.0, 9.8], "600 K": [0.0083, 0.083, 0.83, 7.9], "900 K": [0.007, 0.07, 0.7, 6.8]}, "c": {"300 K": [0.016, 0.15, 1.5, 14], "600 K": [0.011, 0.11, 1.1, 11], "900 K": [0.0087, 0.087, 0.86, 8.2]}}, "fermi_level_below_the_valence_band_top_eV": {"300 K": [-0.16, -0.1, -0.04, 0.03], "600 K": [-0.39, -0.27, -0.15, -0.02], "900 K": [-0.63, -0.45, -0.27, -0.09]}, "conductivity_mass_in_electron_masses": {"300 K": [2.3, 2.3, 2.3, 2.5], "600 K": [3.0, 3.0, 3.0, 3.2], "900 K": [3.7, 3.7, 3.7, 3.9]}, "seebeck_mass_in_electron_masses": {"300 K": [8.0, 8.0, 8.0, 7.8], "600 K": [6.9, 6.9, 6.8, 6.7], "900 K": [6.2, 6.2, 6.2, 6.1]}, "highest_power_factor_over_relaxation_time_1e10_W_per_m_K2_s": {"300 K": 35, "600 K": 51, "900 K": 56}, "doping_at_that_power_factor_per_cm3": {"300 K": 1e+21, "600 K": 1e+21, "900 K": 1e+21}, "seebeck_coefficient_at_that_power_factor_microvolt_per_K": {"300 K": 177, "600 K": 238, "900 K": 276}, "gap_of_these_bands_eV": 4.48}, "ground_state": {"method": "r²SCAN", "program": "dft", "energy_above_hull_meV_per_atom": 43, "magnetic_order": "none"}, "notes_on_the_results": {"notes": ["The bands are r²SCAN's, corrected by a fit to HSE06's own levels at 60 k-points. Near the edges the fit misses a point that is left out of it by about 1 meV, on average.", "The bands have a gap of 4.48 eV, against a gap of 3.81 eV in r²SCAN with spin–orbit coupling.", "Within 0.3 eV of their top, the valence bands have maxima at the zone-boundary point k = (0.5, 0.5, 0) (2 valleys), at a point near k = (0.59, 0.01, 0) (4 valleys) and at Γ (one valley, 0.20 eV lower). Here k is in the reciprocal axes of the conventional cell. Valleys with a barrier of under 15 meV between them count as one.", "The highest power factor is sought among the dopings of 10¹⁷ to 10²¹ per cm³ that give the coefficient the carriers' own sign, and leave the Fermi level within 0.5 eV of the gap. At 300, 600 and 900 K it is still rising at one of those limits."]}, "run_times": {"this_property": ["r²SCAN+SOC single point with band energies, 2 runs (8 atoms, 5×5×5 k-mesh): 9 s (bands at 50 k-points) and 16 s (bands at 182 k-points) on 16 vCPUs (AMD EPYC).", "r²SCAN+SOC single point with band energies, 3 runs (8 atoms, 5×5×5 k-mesh): from 7 s (bands at 5 k-points) to 11 s (bands at 12 k-points) on 4 vCPUs (AMD EPYC), summing to 28 s.", "Gaussian-process model of a hybrid's correction to the bands, 3 runs: 2 s each on 4 vCPUs (AMD EPYC), summing to 6 s.", "HSE06+SOC single point with band energies, 2 runs (8 atoms, 75 k-points, light settings): 27 s (bands at 28 k-points) and 28 s (bands at 20 k-points) on 16 vCPUs (AMD EPYC).", "BoltzTraP2, band interpolation and Boltzmann transport (8 atoms, 12 bands, 216 irreducible k-points): 9 s on 4 vCPUs (AMD EPYC).", "BoltzTraP2, band interpolation and search for valleys (8 atoms, 12 bands, 216 irreducible k-points): 5 s on 4 vCPUs (AMD EPYC).", "Together these used 25 vCPU-minutes."]}}